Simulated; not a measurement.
{"material": "Cu(001) on ThO₂(111) (fluorite structure)", "family": "metal films on oxides and halides", "design": {"metal": "Cu(001)", "substrate": "ThO2(111)"}, "interface": "Cu(001) on ThO₂(111) (fluorite structure)", "metal_structure": "fcc", "model": "A clean film on a clean face, at 0 K. It is strained to a common cell with at least six of its atoms to a layer, and never to a smaller one or a multiple of that, even where the two lattices match, so it usually meets the face at many different sites. The work of adhesion is the work to part them, or twice the metal's surface energy if that is less. The contact angle follows from it by the Young–Dupré equation.", "method": "r²SCAN+rVV10 with PAW at 450 eV, in the DFT code. The learned potential PET-MAD searched for the face's reconstruction and the film's placing, and DFT relaxed the lowest that it found, with the ceramic's lower half held and the film's outer layers rigid. There is no dipole correction. Each material's crystal and surface energy, and an insulator's band edges, were calculated once beforehand, and aren't among this design's timed runs.", "check_against_measurements": {"summary": "The work of adhesion was compared with published wetting, mostly read at second hand (Harding 1970, Ogino 1973, Li 1992, Gladkikh 2015, and others). Nearly all is of liquid drops, whose works were divided by 0.78, the median ratio of the liquids' measured tensions to the calculated surface energies. On 46 pairs, changes were 0.73 J/m² off, against 0.84 for predicting none, but changes of substrate alone were no better than predicting none, and Fe, Co and Ni on silica came out about 1 J/m² too low. So the least change is supported only for a change of metal. A single contact angle, fitted to all pairs, does better, at 0.60. Pairs that reacted in the laboratory were left out, though some are allowed here, such as Ti on MgO. The angle was not scored, and the height and the barrier are unchecked. Three pairs that were found later, on Y₂O₃ and BaTiO₃, were missed by 0.4 to 0.6 J/m², and leave those figures nearly as they are. Only 16 of the listed crystals were compared, so the rest are unchecked, as are films of Sb, Bi and compounds.", "properties": {"work of adhesion": {"bar": "missed, with an error in a change of 0.73 J/m² where at most 0.45 was allowed, and 73% of signs right where 80% were needed", "least_change_taken_as_resolved": "0.8 J/m²"}}, "failed": {"a work of adhesion's change between two substrates": "an error in a change of 0.68 J/m², against a bar of 0.45 and 0.60 for predicting no change"}}, "work_of_adhesion_J_per_m2": 1.04, "work_to_part_J_per_m2": 1.04, "work_to_part_before_sides_relax_J_per_m2": 1.17, "work_to_part_by_PET_MAD_J_per_m2": 0.72, "given_back_as_sides_relax_J_per_m2": {"film": 0.1, "ceramic": 0.03}, "contact_angle_degrees": 119, "metal_surface_energy_J_per_m2": 2.02, "ceramic_surface_energy_mean_of_both_faces_J_per_m2": 1.17, "first_layer_above_highest_ceramic_atom_angstrom": 2.1, "first_layer_to_nearest_ceramic_atom": {"Cu–O": {"least_angstrom": 2.04, "mean_angstrom": 2.59, "film_atoms": 15, "film_atoms_near_the_least": 6, "near_means_within_angstrom": 0.35}, "Cu–Th": {"least_angstrom": 3.09, "mean_angstrom": 3.27, "film_atoms": 15, "film_atoms_near_the_least": 12, "near_means_within_angstrom": 0.35}}, "in_the_top_angstrom_of_a_cell_of_the_bare_face": "1 O and 1 Th", "area_angstrom2": 94.6, "film_principal_strains": [0.0168, -0.0216], "angle_as_laid_between_film_shortest_in_plane_bond_and_face_shortest_repeat_degrees": 5.2, "k_mesh": [3, 3, 1], "electron_barrier_with_HSE06_edges_eV": 2.44, "ceramic_HSE06_gap_on_its_mesh_eV": 6.26, "barrier_range_over_the_middle_atoms_eV": 0.17, "barrier_definition": "The bulk's HSE06 conduction edge, lined up on the electrostatic potential at the slab's middle atoms, less the slab's r²SCAN+rVV10 Fermi level. The range is the span of those atoms' line-ups. That span is between single sites of a thin, relaxed slab, and isn't the mean's error. In 173 test designs the innermost atoms alone moved the mean by at most about 0.25 eV.", "bulk_HSE06_and_r2SCAN_edges_seconds_on_16_CPUs": 8, "structure_relaxed_by_PET_MAD": {"cell_angstrom": [[-1.975, 10.264, 0.0], [-7.901, -6.842, 0.0], [0.0, 0.0, 26.485]], "elements": ["O", "O", "O", "O", "O", "O", "O", "Th", "Th", "Th", "Th", "Th", "Th", "Th", "O", "O", "O", "O", "O", "O", "O", "O", "O", "O", "O", "O", "O", "O", "Th", "Th", "Th", "Th", "Th", "Th", "Th", "O", "O", "O", "O", "O", "O", "O", "O", "O", "O", "O", "O", "O", "O", "Th", "Th", "Th", "Th", "Th", "Th", "Th", "O", "O", "O", "O", "O", "O", "O", "Cu", "Cu", "Cu", "Cu", "Cu", "Cu", "Cu", "Cu", "Cu", "Cu", "Cu", "Cu", "Cu", "Cu", "Cu", "Cu", "Cu", "Cu", "Cu", "Cu", "Cu", "Cu", "Cu", "Cu", "Cu", "Cu", "Cu", "Cu", "Cu", "Cu", "Cu", "Cu", "Cu", "Cu", "Cu", "Cu", "Cu", "Cu", "Cu", "Cu", "Cu", "Cu", "Cu", "Cu", "Cu", "Cu", "Cu", "Cu", "Cu", "Cu", "Cu", "Cu", "Cu", "Cu", "Cu", "Cu", "Cu", "Cu", "Cu", "Cu"], "positions_angstrom": [[-3.952, 2.282, 5.5], [-1.977, 5.703, 5.5], [-7.902, 2.282, 5.5], [-1.977, -1.14, 5.5], [-7.902, -4.561, 5.5], [-5.927, -1.14, 5.5], [-5.927, 5.703, 5.5], [-5.928, 1.142, 6.263], [-3.953, 4.563, 6.263], [-1.977, 7.984, 6.263], [-3.953, -2.28, 6.263], [-1.977, 1.142, 6.263], [-7.903, -2.28, 6.263], [-7.903, 4.563, 6.263], [-7.902, -0.0, 7.082], [-5.927, 3.421, 7.082], [-3.952, 6.842, 7.082], [-5.927, -3.421, 7.082], [-3.952, -0.0, 7.082], [-1.977, 3.421, 7.082], [-0.001, -0.0, 7.082], [-5.926, 1.14, 8.637], [-3.951, 4.561, 8.637], [-1.975, 7.982, 8.637], [-3.951, -2.281, 8.637], [-1.975, 1.14, 8.637], [-7.901, -2.281, 8.637], [-7.901, 4.561, 8.637], [-7.901, -0.0, 9.46], [-5.926, 3.421, 9.46], [-3.95, 6.842, 9.46], [-5.926, -3.421, 9.46], [-3.95, -0.0, 9.46], [-1.975, 3.421, 9.46], [0.0, 0.0, 9.46], [-3.943, 2.266, 10.257], [-1.991, 5.72, 10.304], [-7.913, 2.286, 10.298], [-1.986, -1.162, 10.296], [-7.891, -4.573, 10.286], [-5.924, -1.121, 10.282], [-5.923, 5.713, 10.311], [-7.894, -0.014, 11.855], [-5.891, 3.414, 11.819], [-3.96, 6.859, 11.922], [-5.926, -3.365, 11.84], [-3.922, -0.026, 11.87], [-1.972, 3.433, 11.814], [-9.957, 3.385, 11.861], [-3.938, 2.277, 12.646], [-1.985, 5.698, 12.712], [-7.896, 2.296, 12.682], [-1.979, -1.143, 12.736], [-7.892, -4.565, 12.664], [-5.941, -1.129, 12.69], [-5.946, 5.694, 12.709], [-5.899, 1.165, 13.429], [-3.951, 4.49, 13.455], [-1.901, 7.962, 13.48], [-4.01, -2.27, 13.499], [-1.984, 1.227, 13.481], [-7.944, -2.305, 13.434], [-7.913, 4.559, 13.174], [-10.384, -1.179, 15.744], [-11.142, 2.25, 15.753], [-12.484, 0.132, 15.69], [-14.013, -1.859, 15.748], [-15.449, -3.903, 15.714], [-9.069, 0.916, 15.446], [-11.77, 5.542, 15.411], [-13.236, 3.559, 15.648], [-14.577, 1.458, 15.454], [-16.087, -0.554, 15.656], [-9.631, 4.253, 15.688], [-11.89, -3.108, 15.418], [-15.357, 4.953, 15.41], [-16.761, 2.898, 15.661], [-10.271, 7.689, 15.424], [-8.633, -0.872, 17.371], [-9.314, 2.542, 17.414], [-10.746, 0.51, 17.436], [-12.192, -1.581, 17.424], [-13.629, -3.646, 17.356], [-15.132, -5.659, 17.366], [-9.997, 6.029, 17.34], [-11.449, 3.996, 17.408], [-12.898, 1.889, 17.416], [-14.318, -0.14, 17.415], [-15.779, -2.213, 17.451], [-12.057, 7.276, 17.301], [-13.564, 5.354, 17.275], [-14.984, 3.259, 17.343], [-16.401, 1.197, 17.355], [-10.434, -1.197, 19.204], [-11.092, 2.224, 19.204], [-12.541, 0.172, 19.204], [-13.989, -1.881, 19.204], [-15.438, -3.934, 19.204], [-8.985, 0.856, 19.204], [-11.751, 5.646, 19.204], [-13.199, 3.593, 19.204], [-14.648, 1.54, 19.204], [-16.096, -0.513, 19.204], [-9.644, 4.277, 19.204], [-11.882, -3.25, 19.204], [-15.306, 4.961, 19.204], [-16.755, 2.909, 19.204], [-10.302, 7.698, 19.204], [-8.656, -0.855, 20.985], [-9.315, 2.566, 20.985], [-10.763, 0.514, 20.985], [-12.212, -1.539, 20.985], [-13.66, -3.592, 20.985], [-15.109, -5.644, 20.985], [-9.973, 5.988, 20.985], [-11.422, 3.935, 20.985], [-12.87, 1.882, 20.985], [-14.319, -0.17, 20.985], [-15.767, -2.223, 20.985], [-12.08, 7.356, 20.985], [-13.528, 5.304, 20.985], [-14.977, 3.251, 20.985], [-16.426, 1.198, 20.985]]}, "structure_relaxed_by_DFT": {"cell_angstrom": [[-1.975, 10.264, 0.0], [-7.901, -6.842, 0.0], [0.0, 0.0, 26.485]], "elements": ["O", "O", "O", "O", "O", "O", "O", "Th", "Th", "Th", "Th", "Th", "Th", "Th", "O", "O", "O", "O", "O", "O", "O", "O", "O", "O", "O", "O", "O", "O", "Th", "Th", "Th", "Th", "Th", "Th", "Th", "O", "O", "O", "O", "O", "O", "O", "O", "O", "O", "O", "O", "O", "O", "Th", "Th", "Th", "Th", "Th", "Th", "Th", "O", "O", "O", "O", "O", "O", "O", "Cu", "Cu", "Cu", "Cu", "Cu", "Cu", "Cu", "Cu", "Cu", "Cu", "Cu", "Cu", "Cu", "Cu", "Cu", "Cu", "Cu", "Cu", "Cu", "Cu", "Cu", "Cu", "Cu", "Cu", "Cu", "Cu", "Cu", "Cu", "Cu", "Cu", "Cu", "Cu", "Cu", "Cu", "Cu", "Cu", "Cu", "Cu", "Cu", "Cu", "Cu", "Cu", "Cu", "Cu", "Cu", "Cu", "Cu", "Cu", "Cu", "Cu", "Cu", "Cu", "Cu", "Cu", "Cu", "Cu", "Cu", "Cu", "Cu", "Cu"], "positions_angstrom": [[-3.952, 2.282, 5.5], [-1.977, 5.703, 5.5], [-7.902, 2.282, 5.5], [-1.977, -1.14, 5.5], [-7.902, -4.561, 5.5], [-5.927, -1.14, 5.5], [-5.927, 5.703, 5.5], [-5.928, 1.142, 6.263], [-3.953, 4.563, 6.263], [-1.977, 7.984, 6.263], [-3.953, -2.28, 6.263], [-1.977, 1.142, 6.263], [-7.903, -2.28, 6.263], [-7.903, 4.563, 6.263], [-7.902, -0.0, 7.082], [-5.927, 3.421, 7.082], [-3.952, 6.842, 7.082], [-5.927, -3.421, 7.082], [-3.952, -0.0, 7.082], [-1.977, 3.421, 7.082], [-0.001, -0.0, 7.082], [-5.926, 1.14, 8.637], [-3.951, 4.561, 8.637], [-1.975, 7.982, 8.637], [-3.951, -2.281, 8.637], [-1.975, 1.14, 8.637], [-7.901, -2.281, 8.637], [-7.901, 4.561, 8.637], [-7.901, 0.0, 9.46], [-5.926, 3.421, 9.46], [-3.95, 6.842, 9.46], [-5.926, -3.421, 9.46], [-3.95, 0.0, 9.46], [-1.975, 3.421, 9.46], [0.0, 0.0, 9.46], [-3.947, 2.27, 10.26], [-1.983, 5.713, 10.287], [-7.907, 2.286, 10.284], [-1.977, -1.155, 10.288], [-7.891, -4.57, 10.275], [-5.921, -1.128, 10.273], [-5.922, 5.708, 10.292], [-7.885, -0.009, 11.856], [-5.905, 3.422, 11.838], [-3.955, 6.853, 11.904], [-5.923, -3.381, 11.85], [-3.922, -0.019, 11.867], [-1.972, 3.427, 11.827], [-9.93, 3.402, 11.869], [-3.936, 2.279, 12.64], [-1.973, 5.698, 12.682], [-7.89, 2.295, 12.668], [-1.973, -1.148, 12.7], [-7.889, -4.566, 12.657], [-5.929, -1.134, 12.66], [-5.94, 5.693, 12.689], [-5.892, 1.16, 13.413], [-3.945, 4.503, 13.444], [-1.909, 7.969, 13.449], [-3.987, -2.269, 13.481], [-1.986, 1.211, 13.482], [-7.93, -2.299, 13.412], [-7.909, 4.572, 13.276], [-10.418, -1.176, 15.72], [-11.126, 2.233, 15.734], [-12.511, 0.138, 15.671], [-14.02, -1.871, 15.744], [-15.461, -3.909, 15.708], [-9.052, 0.887, 15.439], [-11.761, 5.558, 15.409], [-13.222, 3.56, 15.612], [-14.601, 1.476, 15.462], [-16.096, -0.557, 15.634], [-9.641, 4.248, 15.678], [-11.908, -3.119, 15.425], [-15.373, 4.952, 15.402], [-16.77, 2.902, 15.649], [-10.279, 7.7, 15.402], [-8.654, -0.872, 17.329], [-9.323, 2.541, 17.378], [-10.762, 0.505, 17.398], [-12.207, -1.572, 17.393], [-13.64, -3.646, 17.326], [-15.139, -5.663, 17.336], [-10.005, 6.023, 17.294], [-11.454, 3.977, 17.377], [-12.897, 1.89, 17.372], [-14.33, -0.147, 17.374], [-15.789, -2.216, 17.424], [-12.069, 7.287, 17.269], [-13.565, 5.343, 17.23], [-14.983, 3.253, 17.305], [-16.41, 1.195, 17.321], [-10.443, -1.201, 19.143], [-11.101, 2.22, 19.143], [-12.55, 0.167, 19.143], [-13.998, -1.885, 19.143], [-15.447, -3.938, 19.143], [-8.994, 0.852, 19.143], [-11.76, 5.641, 19.143], [-13.208, 3.589, 19.143], [-14.657, 1.536, 19.143], [-16.105, -0.517, 19.143], [-9.653, 4.273, 19.143], [-11.891, -3.254, 19.143], [-15.315, 4.957, 19.143], [-16.764, 2.904, 19.143], [-10.311, 7.694, 19.143], [-8.665, -0.859, 20.924], [-9.323, 2.562, 20.924], [-10.772, 0.509, 20.924], [-12.22, -1.543, 20.924], [-13.669, -3.596, 20.924], [-15.118, -5.649, 20.924], [-9.982, 5.984, 20.924], [-11.43, 3.931, 20.924], [-12.879, 1.878, 20.924], [-14.327, -0.175, 20.924], [-15.776, -2.228, 20.924], [-12.089, 7.352, 20.924], [-13.537, 5.299, 20.924], [-14.986, 3.246, 20.924], [-16.434, 1.194, 20.924]]}, "run_times": ["search of a film's placings with PET-MAD (123 atoms): 107 s on 16 vCPUs (AMD EPYC).", "r²SCAN+rVV10 relaxation of a slab, 5 runs (60 to 123 atoms): 30 to 586 s each on 16 vCPUs (AMD EPYC).", "r²SCAN+rVV10 levels of a slab (123 atoms): 139 s on 16 vCPUs (AMD EPYC)."]}